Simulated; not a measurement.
{"formula": "GaTaO4", "space_group": "Pnc2", "property": "band gap", "method": {"name": "HSE06, without phonons or spin–orbit coupling, but for the values that name the coupling", "program": "dft"}, "notes": ["The change that spin–orbit coupling makes to the gap is from HSE06 made self-consistent with it.", "Coordinates of k are in the reciprocal axes of the conventional cell."], "caution": "The crystal's structure or ground state is in some doubt; see the notes after the results.", "structure": {"cell": {"a": 4.935, "b": 4.637, "c": 5.575}, "sites": [["Ga", "2a", 0, 0, 0], ["Ta", "2b", 0.5, 0, 0.3548], ["O", "4c", 0.1776, 0.2294, 0.2796], ["O", "4c", 0.3289, 0.7246, 0.5561]], "relaxed_in": "r²SCAN", "starting_structure": "a calculated one from the Materials Project"}, "values": {"band_gap_eV": 5.11, "gap_type": "indirect", "valence_top_at": "Γ", "conduction_bottom_at": "zone-boundary point k = (0.5, 0, 0)", "least_direct_gap_eV": 5.27, "least_direct_gap_at": "zone-boundary point k = (0.5, 0, 0)", "band_gap_with_spin_orbit_eV": 5.08, "least_direct_gap_with_spin_orbit_eV": 5.25}, "measured": ["Measured on GaTaO4 (P2/c): band gap 4.61 eV (powder, diffuse reflectance)."], "ground_state": {"method": "r²SCAN", "program": "dft", "energy_above_hull_meV_per_atom": 27, "band_gap_eV": 3.98, "band_gap_with_spin_orbit_eV": 3.94, "magnetic_order": "none"}, "notes_on_the_results": {"notes": ["The remaining notes are on the crystal's structure and ground state.", "The crystal lies 27 meV per atom above another structure of this formula, one built by analogy with a form of InTaO₄, in space group P2/c."], "on_the_method": {"known_error": "In our tests on 35 oxides of early transition metals to which it gave over 4 eV, HSE06's gap was always wider than the measured one, mostly an edge of absorption, by 1.0 eV on average."}}, "run_times": {"this_property": ["HSE06 single point with band energies, 2 runs (12 atoms): 19 s (54 k-points, bands at 10 k-points) and 20 s (36 k-points, bands at 2 k-points) on 16 vCPUs (AMD EPYC).", "HSE06+SOC single point with band energies (12 atoms, 36 k-points, bands at 2 k-points): 2.3 min on 16 vCPUs (Intel Xeon).", "Together these used 47 vCPU-minutes."]}}